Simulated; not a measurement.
{"formula": "Rb2Pt2Cd", "space_group": "R-3m", "property": "relaxed structure and formation energy", "method": {"name": "r²SCAN+rVV10", "program": "our DFT code", "known_error": "On layered crystals in our tests, it missed measured formation enthalpies by 0.08 eV per atom and volumes by 1.9% on average. Its competing phases and elements may have used any of our builds. Put on one zero, their energies agreed within 0.13 meV per atom in nine of ten, but about one magnetic run in fifty ended in another state."}, "notes": ["The values with spin–orbit coupling rest on a further run, with no atom moved. All the others leave it out. In our tests on six compounds, our DFT code and VASP differed by 0.01 eV per atom on average in the coupling's effect on the formation energy.", "The hull is built from a list of measured and predicted phases of these elements, in the same method. Most of those were relaxed by a learned potential and then loosely by DFT, which in a few left the potential's cell as it was.", "In our tests the cohesive energies of 22 transition metals missed by 0.4 eV per atom on average, and a compound carries its elements' errors in proportion.", "The states at the Fermi level are averaged over about 0.1 eV.", "The formation energy is relative to bcc Rb, fcc Pt and hcp Cd.", "Our list of phases has no other structure of this formula, so none was compared."], "structure": {"cell": {"a": 4.662, "c": 31.445}, "sites": [["Rb", "6c", 0, 0, 0.4244], ["Pt", "6c", 0, 0, 0.3265], ["Cd", "3a", 0, 0, 0]], "relaxed_in": "r²SCAN+rVV10", "before_relaxation": {"source": "a calculated one from the Alexandria database", "space_group": "R-3m", "cell": {"a": 4.738, "c": 31.344}, "sites": [["Rb", "6c", 0, 0, 0.4257], ["Pt", "6c", 0, 0, 0.3264], ["Cd", "3a", 0, 0, 0]]}}, "values": {"formation_energy_eV_per_atom": -0.158, "energy_above_hull_meV_per_atom": 74, "cohesive_energy_eV_per_atom": 3.2, "band_gap_eV": 0.0, "states_at_fermi_level_per_eV_per_atom": 0.53, "unenhanced_sommerfeld_coefficient_mJ_per_K2_per_mol_of_atoms": 1.25, "density_g_per_cm3": 5.67, "volume_Å3_per_atom": 39.45, "magnetic_order": "none", "formation_energy_with_spin_orbit_eV_per_atom": -0.129, "band_gap_with_spin_orbit_eV": 0.0, "states_at_fermi_level_with_spin_orbit_per_eV_per_atom": 0.56, "dimensions_of_bonding": 2, "is_polar": false, "nearest_neighbours_Å": {"Pt–Cd": 2.7, "Rb–Pt": 3.08}, "neighbours": {"Rb": "4 Pt (1 at 3.08 and 3 at 3.77 Å)", "Pt": "3 Cd at 2.70 Å, 3 Pt at 2.73 Å and 4 Rb (1 at 3.08 and 3 at 3.77 Å)", "Cd": "6 Pt at 2.70 Å"}, "shortest_distances_of_other_pairs_Å": {"Rb–Cd": 3.93}, "lowest_mixture_of_other_formulas": [{"formula": "PtCd", "space_group": "P4/mmm", "share_of_atoms": 0.4, "formation_energy_eV_per_atom": -0.407, "structure_is_from": "the Materials Project"}, {"formula": "RbPt2", "space_group": "Cmce", "share_of_atoms": 0.3, "formation_energy_eV_per_atom": -0.23, "structure_is_by_analogy": true}, {"formula": "Rb", "share_of_atoms": 0.3}], "energy_above_that_mixture_meV_per_atom": 74}, "notes_on_the_results": {"notes": ["DFT reaches this structure both by itself and after a learned potential has taken the relaxation's first steps. No distortion of lower symmetry was looked for, except any that an order of spins or orbitals brings, so the crystal may be unstable against one.", "The strongest bonds, judged by their lengths, form layers, and the shortest contact between those is Rb–Rb at 4.76 Å.", "The relaxed crystal is itself among the listed phases, one from Alexandria.", "Weak moments appear on a coarse mesh of k-points, but not on the finest."]}, "run_times": {"relaxation_and_ground_state": ["The learned potential PET-MAD, first guess at the structure, which DFT may not use (5 atoms): 12 s on 4 vCPUs (Intel Xeon).", "Our DFT code, r²SCAN+rVV10 single point, 7 runs: from 7 s (5 atoms, 200 k-points, light settings) to 20 s (5 atoms, 200 k-points, spin-polarised, light settings) on 4 vCPUs (Intel Xeon), summing to 1.8 min.", "Our DFT code, r²SCAN+rVV10 single point, 2 runs (10 atoms, 100 k-points, spin-polarised, light settings): 11 s each on 16 vCPUs.", "Our DFT code, r²SCAN+rVV10 relaxation, 2 runs (5 atoms, spin-polarised): 24 s (242 k-points, 6 steps) and 39 s (578 k-points, 5 steps) on 16 vCPUs (Intel Xeon).", "Our DFT code, r²SCAN+rVV10 relaxation (5 atoms, 100 k-points, 4 steps): 12 s on 4 vCPUs (Intel Xeon).", "Our DFT code, r²SCAN+rVV10 single point with band energies (5 atoms, 338 k-points, bands at 150 k-points): 8 s on 16 vCPUs (Intel Xeon).", "Our DFT code, r²SCAN+rVV10 single point with density of states (5 atoms, 100 k-points, 800-point k-mesh for the density of states): 22 s on 4 vCPUs (Intel Xeon).", "Our DFT code, r²SCAN+rVV10+SOC single point with density of states (5 atoms, 100 k-points, 800-point k-mesh for the density of states): 20 s on 16 vCPUs (Intel Xeon).", "Together these used 40 vCPU-minutes."]}}